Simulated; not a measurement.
{"formula": "CdNi2F6", "space_group": "P4_2/mnm", "property": "electric field gradients and quadrupole couplings", "method": {"name": "r²SCAN+U (U = 2.4 eV on Ni)", "program": "our DFT code", "known_error": "In our tests on 74 crystals, none a known magnet or with a U, 83 quadrupole couplings lay typically 10% from the measured ones, but small ones can be far off, and in four salts with nearly degenerate d orbitals Fe's Mössbauer splittings were mostly 1.6 to 3 times too large."}, "notes": ["The gradients are for atoms at rest. Vzz is the tensor's principal value of largest size. A coupling is the size of eQVzz/h, for the isotope's tabulated quadrupole moment Q (Stone, IAEA, INDC(NDS)-0833, 2021). A site's number counts its element's sites in the structure's order.", "The gradient at Ni is less sure than the known error says. In our repeats of gradients over 0.3 × 10²¹ V/m² that passed our other checks, our DFT code's and VASP's sizes differed by over a quarter at 17 of 48 sites of Ni and 12 of 44 of Ir, against 4% of all others.", "The gradients are those of the magnetic state, whose order, uneven filling of the orbitals or slight distortion can give a site a gradient or an asymmetry that the structure's symmetry forbids. Where it makes a site's atoms differ, the largest is given. An NQR line leaves out the hyperfine field of that order, which would split it.", "The remaining notes are on the crystal's structure and ground state.", "In our tests on five chlorides and bromides, the gap in r²SCAN with a U was up to 1.5 eV too narrow. We have tested no fluoride, whose gap may be several eV too narrow.", "r²SCAN+U can choose the wrong magnetic order, or give one to a crystal that really has none."], "structure": {"cell": {"a": 4.822, "c": 9.609}, "sites": [["Cd", "2a", 0, 0, 0], ["Ni", "4e", 0, 0, 0.3323], ["F", "4f", 0.3203, 0.3203, 0], ["F", "8j", 0.2947, 0.2947, 0.3195]], "relaxed_in": "r²SCAN+U (U = 2.4 eV on Ni)", "starting_structure": "a calculated one from the Alexandria database"}, "values": {"sites": {"Cd": {"Vzz_1e21_V_per_m2": 5.15, "asymmetry": 0.06}, "Ni": {"Vzz_1e21_V_per_m2": -0.72, "asymmetry": 0.32, "Vzz_axis": "at right angles to c (towards a neighbouring F)", "isotope": "61Ni", "quadrupole_coupling_size_MHz": 2.83, "highest_NQR_line_MHz": 1.44}, "F1": {"Vzz_1e21_V_per_m2": -7.92, "asymmetry": 0.13}, "F2": {"Vzz_1e21_V_per_m2": -9.0, "asymmetry": 0.75}}}, "ground_state": {"method": "r²SCAN+U", "program": "our DFT code", "energy_above_hull_meV_per_atom": 31, "magnetic_order": "antiferromagnetic"}, "notes_on_the_results": {"notes": ["By Löwdin's projections, Ni's d orbitals hold 8.18 electrons, and dxy + dx²−y² − (dxz + dyz)/2 − dz² is 0.00, with z along the axis of Vzz. These counts move charge from anions to cations, so they compare only between sites with like neighbours, and to about 0.03 electron. A positive imbalance makes Vzz more positive, but uneven p orbitals, which aren't counted, often outweigh it."]}, "run_times": {"this_property": ["Our DFT code, r²SCAN+U single point with electric field gradients (18 atoms, 192 k-points, spin-polarised): 40 s on 16 vCPUs (Intel Xeon).", "Our DFT code, r²SCAN+U single point (18 atoms, 192 k-points, spin-polarised): 44 s on 16 vCPUs (Intel Xeon).", "Together these used 22 vCPU-minutes."]}}